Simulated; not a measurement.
{"formula": "Ce3In", "space_group": "Pm-3m", "property": "dilute substitutional solute", "of": {"solute": "Mg"}, "method": {"name": "r²SCAN supercell, relaxed in a fixed cell and corrected for its strain", "program": "dft", "known_error": "In pure non-magnetic metals, plain r²SCAN missed 22 measured heats of solution by 0.13 eV on average and up to 0.5, 32 changes of volume by 0.6 Å³ and up to 3.8, with transition metals' the worst, and 18 bindings with a vacancy by 0.07 eV and up to 0.2, and all three heats at saturation were 0.3 to 0.7 eV too high; no compound was checked; no magnet was checked in this functional."}, "notes": ["One atom of Mg took the place of one of In or Ce in a ferromagnetic supercell of 48 atoms that repeats every 12.0 Å, and the atoms were relaxed in the fixed cell. Each of two unlike sites was calculated.", "The remaining notes are on the crystal's structure and ground state.", "r²SCAN leaves the 4f electron of trivalent Ce at the Fermi level, which can make an insulator a metal. A partly filled 4f shell has several states in r²SCAN, and a calculation can end in one that is up to 0.1 eV per atom above the lowest.", "r²SCAN can give a metal moments that are too large, or that the real one lacks, and can choose the wrong order."], "values": {"replaces": "In", "heat_of_solution_from_its_element_eV": 0.25, "chemical_potential_of_the_replaced_atom_for_that_heat_from_its_element_eV": -1.36, "heat_of_solution_at_saturation_eV": 0.35, "change_of_volume_Å3_per_solute_atom": 0.1}, "structure": {"cell": {"a": 4.897}, "sites": [["Ce", "3c", 0, 0.5, 0.5], ["In", "1a", 0, 0, 0]], "relaxed_in": "r²SCAN", "starting_structure": "a calculated one from the Materials Project"}, "ground_state": {"method": "r²SCAN", "program": "dft", "energy_above_hull_meV_per_atom": 0, "magnetic_order": "ferromagnetic"}, "notes_on_the_results": {"notes": ["Its heat of solution on In is 0.25 eV, counted from hcp Mg (space group P6_3/mmc). That is for the growth of the host that favours the solute most, with a chemical potential, counted from the element at 0 K, of −1.36 eV for In, in equilibrium with elemental Ce. The heat would be 0.32 eV on Ce, in the growth that favours each. So those differences needn't be site preferences. The Mg prefers the site of In to that of Ce by 0.22 eV where the host is grown poorest in In, and the site of Ce to that of In by 0.37 eV where it is poorest in Ce. At saturation the heat on In is 0.35 eV, with chemical potentials, counted from the elements at 0 K, of −0.10 eV for Mg and −1.36 eV for In, in equilibrium with elemental Ce and solid CeMg₂ from the Materials Project. The higher the heat at saturation, the less dissolves.", "With the Mg on In, relaxing moves the nearest atoms: 12 Ce by 0.02 Å outwards. The Mg stays on the site, and as nearest neighbours has 12 Ce at 3.48 Å. By the cell's stress and the host's bulk modulus, each atom of Mg would hardly change the crystal's volume, by 0.1 Å³. The Mg has next to no moment. It changes the crystal's net moment by −0.82 μB.", "On Ce the Mg would change the volume by −6.0 Å³, and has 8 Ce at 3.40 Å and 4 In at 3.46 Å.", "No site between the atoms was calculated. Each cell was relaxed again after the Mg had been pushed 0.3 Å off its place, so that no symmetry could hold it. That gained no more than 0.02 eV. A lower form may still have been missed. Zero-point motion and the entropy of vibrations are left out."]}, "run_times": {"this_property": ["Choice of a supercell: 2 s on 16 vCPUs (Intel Xeon).", "r²SCAN single point, 3 runs (4 atoms, 1,500 k-points, spin-polarised): 1.8 to 2.9 min each on 4 vCPUs, summing to 6.6 min.", "r²SCAN single point, 2 runs (48 atoms, 5×5×5 k-mesh, spin-polarised): 5.1 to 15 min each on 16 vCPUs (AMD EPYC).", "r²SCAN single point (48 atoms, 5×5×5 k-mesh, spin-polarised): 26 min on 32 vCPUs (Intel Xeon).", "r²SCAN relaxation in a fixed cell, 7 runs (48 atoms, 18 k-points, spin-polarised): from 79 s (2 steps) to 10 min (5 steps) on 16 vCPUs, summing to 36 min.", "Together these used 29 vCPU-hours.", "Its runs, timed or not, include those on the perfect crystal, but not any shared ones behind its elements' energies and its competing phases."]}}